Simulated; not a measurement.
{"formula": "Sc4AgAu3", "space_group": "R-3m", "property": "electric field gradients and quadrupole couplings", "method": {"name": "r²SCAN", "program": "dft", "known_error": "These runs use's own PAW data, which differ from the ground state's."}, "notes": ["The gradients are for atoms at rest. Vzz is the tensor's principal value of largest size. A coupling is the size of eQVzz/h, for the isotope's tabulated quadrupole moment Q (Stone, IAEA, INDC(NDS)-0833, 2021). A site's number counts its element's sites in the structure's order.", "Spin–orbit coupling is left out, which can move the gradients at and beside Au. In our tests it moved some heavy elements' by next to nothing, and Bi's in Bi₂Se₃ by over half."], "caution": "Some of these results are doubtful; see the notes after them.", "values": {"sites": {"Sc1": {"Vzz_1e21_V_per_m2": 0.29, "asymmetry": 0.0, "isotope": "45Sc", "quadrupole_coupling_size_MHz": 1.53, "highest_NQR_line_MHz": 0.328}, "Sc2": {"Vzz_1e21_V_per_m2": -0.21, "asymmetry": 0.0, "isotope": "45Sc", "quadrupole_coupling_size_MHz": 1.14, "highest_NQR_line_MHz": 0.244}, "Ag": {"Vzz_1e21_V_per_m2": -1.58, "asymmetry": 0.0}, "Au1": {"Vzz_1e21_V_per_m2": 4.44, "asymmetry": 0.0, "Vzz_axis": "along c (towards a neighbouring Sc)", "isotope": "197Au", "quadrupole_coupling_size_MHz": 58.7, "highest_NQR_line_MHz": 29.3}, "Au2": {"Vzz_1e21_V_per_m2": 1.73, "asymmetry": 0.0, "Vzz_axis": "along c (towards a neighbouring Sc)", "isotope": "197Au", "quadrupole_coupling_size_MHz": 22.9, "highest_NQR_line_MHz": 11.5}}}, "structure": {"cell": {"a": 4.789, "c": 23.562}, "sites": [["Sc", "6c", 0, 0, 0.1268], ["Sc", "6c", 0, 0, 0.3772], ["Ag", "3a", 0, 0, 0], ["Au", "3b", 0, 0, 0.5], ["Au", "6c", 0, 0, 0.2557]], "relaxed_in": "r²SCAN", "starting_structure": "a calculated one from the Alexandria database"}, "ground_state": {"method": "r²SCAN", "program": "dft", "energy_above_hull_meV_per_atom": 3, "magnetic_order": "none"}, "notes_on_the_results": {"notes": ["By Löwdin's projections in the DFT code, Au1's d orbitals hold 9.59 electrons, and dxy + dx²−y² − (dxz + dyz)/2 − dz² is −0.01, with z along the axis of Vzz; Au2's d orbitals hold 9.59 electrons, and dxy + dx²−y² − (dxz + dyz)/2 − dz² is 0.00, with z along the axis of Vzz. These counts move charge from anions to cations, so they compare only between sites with like neighbours, and to about 0.03 electron. A positive imbalance makes Vzz more positive, but uneven p orbitals, which aren't counted, often outweigh it.", "The gradient at Au1 and Au2 is less sure than the known error says. Those of linear gold(I) were 11 to 38% too small, and those of square-planar gold(III) up to 1.9 mm/s off, most of all where the measured one is near zero.", "At Sc1, Sc2 and Ag, a coarser mesh of k-points may change the gradient by up to a quarter, or by 0.04 × 10²¹ V/m² where it is small."]}, "run_times": {"this_property": ["r²SCAN single point with electric field gradients (8 atoms, 2,916 k-points): 87 s on 4 vCPUs (Intel Xeon).", "r²SCAN single point with electric field gradients on a coarser k-mesh as a check (8 atoms, 1,323 k-points): 79 s on 4 vCPUs (Intel Xeon).", "r²SCAN single point (8 atoms, 784 k-points): 30 s on 4 vCPUs (AMD EPYC).", "Together these used 13 vCPU-minutes."]}}